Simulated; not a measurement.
{"formula": "KSnAsS5", "space_group": "Pbam", "property": "relaxed structure and formation energy", "method": {"name": "r²SCAN+rVV10", "program": "dft", "known_error": "On compounds with a large volume per atom in our tests, it missed measured formation enthalpies by 0.06 eV per atom and volumes by 1.7% on average. Its competing phases and elements may have used one too. Put on one zero, their energies agreed within 0.13 meV per atom in nine of ten, but about one magnetic run in fifty ended in another state."}, "notes": ["The values with spin–orbit coupling rest on a further run, with no atom moved. All the others leave it out.", "The hull is built from a list of measured and predicted phases of these elements, in the same method. Most of those were relaxed by a learned potential and then loosely by DFT, which in a few left the potential's cell as it was.", "A label such as S1 counts that element's sites, in the structure's order.", "Our list of phases has no other structure of this formula, so none was compared.", "The gap in r²SCAN+rVV10 is typically 20 to 30% too narrow, by our tests."], "structure": {"cell": {"a": 8.121, "b": 13.799, "c": 7.44}, "sites": [["K", "4g", 0.1079, 0.339, 0], ["Sn", "4e", 0, 0, 0.233], ["As", "4h", 0.2006, 0.7744, 0.5], ["S", "4g", 0.212, 0.0397, 0], ["S", "4h", 0.1288, 0.4083, 0.5], ["S", "4h", 0.2164, 0.0238, 0.5], ["S", "8i", 0.049, 0.816, 0.263]], "relaxed_in": "r²SCAN+rVV10", "before_relaxation": {"source": "a measured one from the Crystallography Open Database", "space_group": "Pbam", "cell": {"a": 8.136, "b": 13.784, "c": 7.428}, "sites": [["K", "4g", 0.1016, 0.3402, 0], ["Sn", "4e", 0, 0, 0.233], ["As", "4h", 0.1983, 0.7761, 0.5], ["S", "4g", 0.2096, 0.0383, 0], ["S", "4h", 0.1305, 0.408, 0.5], ["S", "4h", 0.215, 0.0244, 0.5], ["S", "8i", 0.047, 0.8176, 0.2639]]}}, "values": {"formation_energy_eV_per_atom": -0.607, "energy_above_hull_meV_per_atom": 1, "cohesive_energy_eV_per_atom": 3.46, "band_gap_eV": 2.04, "gap_is_direct": false, "least_direct_gap_eV": 2.11, "density_g_per_cm3": 3.13, "volume_Å3_per_atom": 26.06, "magnetic_order": "none", "formation_energy_with_spin_orbit_eV_per_atom": -0.605, "band_gap_with_spin_orbit_eV": 2.04, "least_direct_gap_with_spin_orbit_eV": 2.11, "dimensions_of_bonding": 3, "is_polar": false, "nearest_neighbours_Å": {"S–S": 2.03, "As–S": 2.23, "Sn–S": 2.5, "K–S": 3.13}, "neighbours": {"K": "8 S at 3.13 to 3.84 Å [1 more S at 4.22 Å]", "Sn": "6 S (2 at 2.50, 2 at 2.58 and 2 at 2.67 Å) [SnS₆ octahedron, angles 84 to 100°]", "As": "3 S (2 at 2.23 and 1 at 2.31 Å) [AsS₃ trigonal pyramid]", "S1": "2 Sn at 2.50 Å (88° apart) and 2 K at 3.13 and 3.62 Å", "S2": "1 S at 2.03 Å, 1 As at 2.31 Å (S–S–As 105°) and 2 K at 3.84 Å", "S3": "1 S at 2.03 Å and 2 Sn at 2.67 Å", "S4": "1 As at 2.23 Å, 1 Sn at 2.58 Å (As–S–Sn 114°) and 2 K at 3.17 and 3.42 Å"}, "shortest_distances_of_other_pairs_Å": {"Sn–Sn": 3.47, "K–As": 4.13}, "lowest_mixture_of_other_formulas": [{"formula": "K2SnAs2S6", "space_group": "P-3", "share_of_atoms": 0.688, "formation_energy_eV_per_atom": -0.743, "structure_is_from": "the Materials Project"}, {"formula": "SnS2", "space_group": "P-3m1", "share_of_atoms": 0.188, "formation_energy_eV_per_atom": -0.521, "structure_is_from": "the Materials Project"}, {"formula": "S", "share_of_atoms": 0.125}], "energy_above_that_mixture_meV_per_atom": 1}, "measured": ["Measured at an unlisted temperature: a = 8.136 Å, b = 13.784 Å and c = 7.428 Å (Iyer and Kanatzidis, Inorganic Chemistry, 2002; COD 4318213). The relaxed volume is 0.1% larger. In the measured cell, the relaxed fractional coordinates put every atom within 0.06 Å of its measured place.", "The measured optical gap is 2.11 eV, at an unstated temperature, by diffuse reflectance, on a powder, taken here to be of the form with space group Pbam (Iyer, thesis, 2004).", "Measured: volume 26.03 Å³/atom (293 K, diffraction)."], "notes_on_the_results": {"notes": ["DFT reaches this structure both by itself and after a learned potential has taken the relaxation's first steps. No distortion of lower symmetry was looked for, except any that an order of spins or orbitals brings, so the crystal may be unstable against one.", "Through its 6 S, Sn shares edges with 2 Sn, and corners with 2 As. Through its 3 S, As shares corners with 2 Sn. That count leaves out K.", "The formation energy is relative to bcc K, grey Sn, grey As and orthorhombic S₈.", "The relaxed crystal is itself among the listed phases, one from the Materials Project, and the Materials Project or the COD lists a sample in its space group.", "No moments survive from a start with parallel spins.", "The band gap is indirect, from Γ to the zone-boundary point k = (0.5, 0, 0). The least direct gap lies at a point near k = (0.42, 0, 0). Here k is in the reciprocal axes of the conventional cell."]}, "run_times": {"relaxation_and_ground_state": ["The learned potential PET-MAD, first guess at the structure, which DFT may not use (32 atoms): 10 s on 4 vCPUs (AMD EPYC).", "r²SCAN+rVV10 single point, 3 runs (32 atoms): from 15 s (48 k-points) to 17 s (18 k-points, spin-polarised) on 16 vCPUs (AMD EPYC), summing to 48 s.", "r²SCAN+rVV10 single point (32 atoms, 8 k-points): 24 s on 4 vCPUs (AMD EPYC).", "r²SCAN+rVV10 relaxation, 2 runs (32 atoms): 14 s (8 k-points, 5 steps) and 30 s (18 k-points, 9 steps) on 16 vCPUs (AMD EPYC).", "r²SCAN+rVV10 single point with band energies, 3 runs (32 atoms, 18 k-points): from 11 s (bands at 8 k-points) to 18 s (bands at 23 k-points) on 16 vCPUs (AMD EPYC), summing to 42 s.", "r²SCAN+rVV10+SOC single point with band energies (32 atoms, 8 k-points, bands at 13 k-points): 36 s on 16 vCPUs (AMD EPYC).", "Together these used 48 vCPU-minutes."]}}